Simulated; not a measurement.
{"material": "amorphous SiO₂/largely crystalline HfO₂ with an oxide layer of 75% Pb and 25% Th", "family": "dipole layers between amorphous silica and largely crystalline hafnia", "design": {"dopant": "Pb", "codopant": "Th", "share": 25}, "added_cations_1e14_per_cm2": {"Pb": 5.44, "Th": 1.81}, "method": "Learned potentials made this structure. NEP89 quenched the two films, and PET-MAD relaxed them, and then, with every mass set to 25 u, melted the middle of the stack at 5000 K, held it at 3200 K for 4.5 ps, cooled it to 1400 K in 9 ps and then to 100 K, and relaxed it. r²SCAN at 500 eV (PAW, Γ point, dipole correction) then relaxed it for up to 12 steps, towards 0.12 eV/Å. Atoms tagged 0 stayed where the potentials put them, and those tagged 2 moved as one body. The undoped stacks' and crystalline oxides' values were calculated beforehand in the DFT code, with the same PAW files. A threshold shift is the vacuum step of a blank, which is the same stack with a layer of HfO₂, less this stack's.", "check_against_measurements": "This method missed its check: for six elements, differences between mean shifts were 0.32 V off, where 0.25 was allowed and predicting no change gives 0.44. That supports a large change's direction, and not its size. The other quantities are unchecked. No measured shift was compared for Pb. No measured shift was compared for Th.", "limits": "There is no silicon channel, gate metal or fixed charge, and the layer was put at the interface by hand. The potentials have no explicit long-range electrostatics. PET-MAD's energies favour large dipoles more than r²SCAN's do, so it probably exaggerates differences between layers. The slab's free faces can set its gap. The melt's height is fixed by an assumed volume for each oxide, which the added thickness mostly repeats.", "note": "This is one small glass. Its step scatters from glass to glass by 0.6 to 1.2 V, depending on the layer, so only the mean of many is a prediction. A state's shares are as the DFT code divides it among the atoms, and another division would give other shares.", "zero_of_the_shifts": "The blank only adds HfO₂ to HfO₂, which should shift nothing, yet its vacuum step lies 0.26 ± 0.05 V from that of the stack with no layer, for an unknown cause. So the zero of these shifts is unsure by about that much, and those from the blank were mostly more negative than the measured ones.", "threshold_shift_of_all_cells_V": {"mean": -0.705, "standard_error": 0.078, "cells": 128, "mean_from_the_stack_with_no_layer": -0.44}, "r2SCAN": {"vacuum_step_hafnia_less_silica_eV": 0.61, "slab_gap_eV": 2.706, "highest_filled_state_shares": {"Si": 0.0, "O": 0.95, "Hf": 0.05, "Pb": 0.0, "Th": 0.0}, "lowest_empty_state_shares": {"Si": 0.04, "O": 0.42, "Hf": 0.0, "Pb": 0.54, "Th": 0.0}, "threshold_shift_V": -2.451, "largest_force_left_eV_per_angstrom": 0.085, "dopants": {"Pb": {"effective_coordination_number": 3.55, "oxygen_bond_angstrom": 2.376, "share_of_its_oxygens_on_Si": 0.75, "share_of_its_oxygens_on_Hf": 0.15}, "Th": {"effective_coordination_number": 6.32, "oxygen_bond_angstrom": 2.374, "share_of_its_oxygens_on_Si": 0.67, "share_of_its_oxygens_on_Hf": 0.33}}, "Si_O_Si_bridges": 39, "oxygens_on_one_Si": 18, "O_O_bonds": 0}, "structure_from_the_learned_potentials": {"cell_angstrom": [10.5, 10.5, 30.0], "elements": "Si O O O O Si Si O O O Si O Si O O Si Si O Si Si O O O O O O O Si O O Si O O O O O O O Si O Si Si O O Si O Si O O O O Si O O O O Si O O O Si O O Si O O Si O O Si Si Si O O O O Hf O O Hf Hf O O O O O Hf O O O O O Hf O O O Hf O O O O O O Hf O O Hf Hf Hf O O O O O Hf O O Hf Hf Hf O O Hf O O Hf O O O O Hf Hf O O Hf O Hf O Hf Hf O Hf Hf O Pb O Th O O Pb Th O O O Pb Pb Pb O Pb O O O", "tags": "111110100100100011010101010011010011110010011010100100100001111001011011112111211211121112121122212211112122121221111112222221212122112222122222111111111111111111", "positions_angstrom": [[9.382, 2.181, 17.328], [7.214, 8.961, 11.93], [2.113, 9.564, 12.221], [9.407, 6.043, 10.948], [0.283, 4.431, 12.417], [1.683, 9.349, 6.023], [9.126, 7.005, 9.706], [3.358, 4.165, 8.619], [4.925, 0.256, 5.781], [8.622, 8.533, 9.907], [9.61, 0.079, 6.208], [5.833, 0.377, 8.248], [4.839, 2.755, 11.086], [0.012, 7.313, 8.9], [5.95, 8.423, 5.451], [5.747, 9.278, 8.517], [7.89, 2.228, 10.134], [1.414, 9.825, 15.311], [7.364, 8.308, 6.295], [4.672, 9.423, 15.925], [2.105, 6.207, 7.866], [2.762, 5.782, 12.351], [8.967, 1.576, 6.029], [8.46, 2.432, 18.686], [4.511, 8.769, 7.572], [5.48, 8.91, 10.046], [7.072, 8.589, 7.879], [4.584, 9.181, 5.978], [10.482, 7.592, 14.866], [3.757, 2.16, 9.981], [1.116, 0.447, 8.328], [6.172, 10.11, 16.067], [8.209, 4.13, 6.72], [3.106, 8.949, 5.3], [8.388, 4.965, 13.195], [6.317, 2.704, 10.254], [9.26, 9.898, 15.254], [1.079, 2.002, 14.832], [8.014, 2.541, 6.952], [8.266, 6.064, 8.62], [8.474, 9.641, 11.074], [0.682, 6.831, 7.495], [0.907, 7.991, 6.416], [4.893, 1.854, 12.375], [6.145, 7.939, 11.18], [1.533, 2.036, 8.313], [0.053, 8.992, 15.716], [8.243, 2.182, 8.523], [8.733, 3.394, 10.932], [2.145, 10.183, 7.335], [6.48, 2.259, 6.544], [0.89, 10.322, 11.475], [10.131, 0.107, 7.765], [10.202, 5.732, 6.839], [5.608, 0.312, 19.097], [7.892, 6.78, 6.126], [8.597, 5.654, 7.07], [3.987, 2.076, 7.353], [8.492, 9.428, 5.888], [1.602, 4.935, 10.255], [1.781, 4.499, 11.845], [3.82, 6.366, 9.96], [8.105, 0.685, 10.662], [5.31, 1.259, 6.985], [0.48, 10.253, 5.329], [2.664, 3.252, 12.228], [3.064, 2.584, 8.551], [1.124, 10.385, 9.844], [4.88, 4.478, 11.284], [2.675, 5.5, 9.186], [4.154, 5.952, 11.552], [9.241, 4.702, 11.891], [8.424, 2.229, 16.044], [7.292, 2.692, 20.852], [1.966, 9.314, 22.886], [2.297, 2.934, 18.819], [7.053, 9.232, 19.653], [0.143, 8.673, 17.315], [8.965, 9.314, 22.885], [3.839, 9.621, 19.113], [1.83, 6.697, 20.581], [3.717, 8.988, 24.699], [2.412, 8.319, 19.606], [7.836, 7.584, 18.676], [0.278, 0.221, 20.984], [1.962, 1.341, 22.685], [1.981, 1.594, 20.562], [0.21, 5.414, 20.984], [3.541, 5.503, 20.97], [5.466, 4.062, 22.885], [0.164, 2.666, 20.387], [8.966, 4.066, 22.888], [3.782, 4.242, 19.467], [10.48, 7.836, 20.198], [3.715, 1.295, 24.639], [0.215, 6.547, 24.649], [3.717, 10.426, 23.168], [7.538, 6.71, 16.012], [7.216, 6.546, 24.644], [1.967, 4.065, 22.883], [1.972, 5.448, 18.953], [7.164, 0.255, 21.101], [3.724, 0.189, 20.935], [5.493, 1.626, 20.636], [0.218, 3.736, 24.698], [3.742, 1.909, 15.497], [5.465, 7.841, 24.275], [0.215, 10.428, 23.169], [7.223, 4.118, 19.422], [7.214, 3.736, 24.7], [3.71, 10.063, 17.117], [0.215, 8.989, 24.698], [8.963, 1.342, 22.688], [5.429, 3.014, 19.101], [0.348, 4.233, 19.138], [4.971, 7.244, 12.135], [0.024, 3.38, 17.317], [8.93, 1.358, 20.556], [8.755, 6.723, 20.514], [8.965, 7.842, 24.275], [8.967, 6.593, 22.691], [3.717, 6.545, 24.647], [5.465, 2.59, 24.274], [5.463, 1.341, 22.688], [0.215, 1.295, 24.641], [0.282, 9.492, 19.087], [7.214, 8.987, 24.699], [5.32, 8.263, 18.927], [5.463, 6.589, 22.691], [4.928, 7.839, 16.212], [8.966, 2.59, 24.274], [1.965, 7.843, 24.278], [8.996, 5.116, 18.98], [7.303, 5.31, 20.976], [0.216, 5.18, 23.176], [5.467, 9.312, 22.883], [3.717, 5.179, 23.173], [7.216, 1.294, 24.645], [6.253, 6.98, 17.531], [7.216, 5.178, 23.173], [1.964, 6.593, 22.694], [1.966, 2.59, 24.271], [7.217, 10.428, 23.171], [3.716, 3.736, 24.698], [9.362, 5.558, 15.254], [4.068, 9.723, 14.451], [2.912, 1.284, 13.427], [10.327, 0.877, 17.55], [3.69, 2.774, 20.897], [6.067, 5.126, 9.16], [1.96, 1.439, 16.785], [9.9, 9.642, 11.826], [0.869, 1.263, 12.155], [7.481, 8.11, 21.134], [5.999, 1.778, 16.591], [2.408, 8.106, 13.969], [9.584, 1.466, 14.034], [1.986, 0.287, 18.966], [7.475, 8.63, 14.672], [8.857, 10.191, 19.316], [5.675, 5.31, 18.428], [6.808, 6.646, 10.526]]}, "structure_after_r2SCAN": {"cell_angstrom": [10.5, 10.5, 30.0], "elements": "Si O O O O Si Si O O O Si O Si O O Si Si O Si Si O O O O O O O Si O O Si O O O O O O O Si O Si Si O O Si O Si O O O O Si O O O O Si O O O Si O O Si O O Si O O Si Si Si O O O O Hf O O Hf Hf O O O O O Hf O O O O O Hf O O O Hf O O O O O O Hf O O Hf Hf Hf O O O O O Hf O O Hf Hf Hf O O Hf O O Hf O O O O Hf Hf O O Hf O Hf O Hf Hf O Hf Hf O Pb O Th O O Pb Th O O O Pb Pb Pb O Pb O O O", "tags": "111110100100100011010101010011010011110010011010100100100001111001011011112111211211121112121122212211112122121221111112222221212122112222122222111111111111111111", "positions_angstrom": [[9.07, 2.493, 17.278], [7.209, 8.954, 11.923], [2.056, 9.669, 12.225], [9.393, 6.082, 10.958], [0.228, 4.486, 12.409], [1.683, 9.349, 6.023], [9.113, 7.022, 9.705], [3.358, 4.165, 8.619], [4.925, 0.256, 5.781], [8.62, 8.557, 9.89], [9.61, 0.079, 6.208], [5.833, 0.377, 8.248], [4.797, 2.748, 11.127], [0.012, 7.313, 8.9], [5.95, 8.423, 5.451], [5.747, 9.278, 8.517], [7.873, 2.237, 10.139], [1.032, 9.938, 15.126], [7.364, 8.308, 6.295], [4.279, 9.602, 15.979], [2.105, 6.207, 7.866], [2.71, 5.827, 12.343], [8.967, 1.576, 6.029], [8.118, 2.726, 18.612], [4.511, 8.769, 7.572], [5.484, 8.906, 10.043], [7.072, 8.589, 7.879], [4.584, 9.181, 5.978], [9.952, 7.767, 14.925], [3.754, 2.159, 9.977], [1.116, 0.447, 8.328], [5.796, 10.231, 16.162], [8.209, 4.13, 6.72], [3.106, 8.949, 5.3], [8.259, 4.957, 13.136], [6.293, 2.69, 10.295], [8.894, 10.14, 15.298], [0.867, 2.183, 14.81], [8.014, 2.541, 6.952], [8.266, 6.064, 8.62], [8.46, 9.65, 11.074], [0.682, 6.831, 7.495], [0.907, 7.991, 6.416], [4.801, 1.864, 12.425], [6.142, 7.929, 11.181], [1.533, 2.036, 8.313], [-0.319, 9.194, 15.696], [8.243, 2.182, 8.523], [8.713, 3.436, 10.878], [2.145, 10.183, 7.335], [6.48, 2.259, 6.544], [0.832, 10.394, 11.463], [10.131, 0.107, 7.765], [10.202, 5.732, 6.839], [5.251, 0.65, 19.026], [7.892, 6.78, 6.126], [8.597, 5.654, 7.07], [3.987, 2.076, 7.353], [8.492, 9.428, 5.888], [1.566, 4.975, 10.231], [1.718, 4.558, 11.83], [3.817, 6.361, 9.964], [8.084, 0.693, 10.658], [5.31, 1.259, 6.985], [0.48, 10.253, 5.329], [2.606, 3.305, 12.172], [3.064, 2.584, 8.551], [1.11, 10.387, 9.834], [4.853, 4.484, 11.298], [2.675, 5.5, 9.186], [4.117, 5.963, 11.571], [9.185, 4.732, 11.884], [8.165, 2.494, 15.953], [6.967, 3.014, 20.806], [1.624, 9.665, 22.845], [1.958, 3.288, 18.767], [6.716, 9.554, 19.599], [-0.118, 8.99, 17.304], [8.623, 9.665, 22.844], [3.481, 9.945, 19.116], [1.474, 7.026, 20.553], [3.374, 9.339, 24.658], [2.03, 8.691, 19.631], [7.465, 7.896, 18.621], [-0.051, 0.559, 20.938], [1.62, 1.692, 22.644], [1.646, 1.953, 20.541], [-0.131, 5.732, 20.934], [3.194, 5.856, 20.931], [5.123, 4.413, 22.844], [-0.181, 2.998, 20.324], [8.624, 4.417, 22.847], [3.453, 4.604, 19.435], [10.125, 8.15, 20.162], [3.373, 1.646, 24.598], [-0.128, 6.898, 24.608], [3.375, 10.778, 23.127], [7.075, 6.919, 15.986], [6.874, 6.897, 24.603], [1.625, 4.417, 22.842], [1.627, 5.802, 18.911], [6.815, 0.585, 21.04], [3.395, 0.538, 20.904], [5.152, 1.955, 20.596], [-0.124, 4.087, 24.657], [3.506, 2.108, 15.54], [5.123, 8.192, 24.234], [-0.128, 10.78, 23.128], [6.887, 4.429, 19.396], [6.872, 4.087, 24.659], [3.298, 10.308, 17.106], [-0.127, 9.34, 24.657], [8.621, 1.693, 22.647], [5.095, 3.324, 19.06], [0.006, 4.581, 19.102], [4.971, 7.236, 12.131], [-0.306, 3.709, 17.267], [8.592, 1.67, 20.509], [8.394, 7.056, 20.472], [8.623, 8.193, 24.234], [8.625, 6.944, 22.65], [3.375, 6.897, 24.606], [5.123, 2.941, 24.233], [5.121, 1.692, 22.647], [-0.127, 1.647, 24.6], [-0.019, 9.806, 19.084], [6.872, 9.338, 24.658], [4.954, 8.588, 18.924], [5.121, 6.94, 22.65], [4.424, 8.01, 16.264], [8.624, 2.942, 24.233], [1.622, 8.194, 24.237], [8.644, 5.43, 18.92], [6.962, 5.64, 20.93], [-0.126, 5.532, 23.134], [5.124, 9.663, 22.842], [3.374, 5.53, 23.132], [6.874, 1.646, 24.604], [5.84, 7.263, 17.545], [6.874, 5.529, 23.132], [1.622, 6.944, 22.653], [1.624, 2.942, 24.23], [6.875, 10.78, 23.13], [3.373, 4.088, 24.657], [8.928, 5.744, 15.301], [3.734, 9.863, 14.477], [2.714, 1.385, 13.456], [10.04, 1.208, 17.502], [3.353, 3.129, 20.857], [6.068, 5.082, 9.213], [1.66, 1.814, 16.821], [9.881, 9.656, 11.819], [0.763, 1.355, 12.081], [7.15, 8.455, 21.086], [5.665, 1.954, 16.652], [2.093, 8.253, 14.014], [9.328, 1.651, 14.055], [1.672, 0.652, 18.943], [7.129, 8.854, 14.7], [8.538, 10.5, 19.276], [5.267, 5.625, 18.46], [6.819, 6.654, 10.512]]}, "run_times": ["melt and quench of 2 cells with the learned potential PET-MAD, 64 runs (162 atoms): 2,107 to 6,017 s each on 4 vCPUs (AMD EPYC, Intel Xeon).", "r²SCAN relaxation, 128 runs (162 atoms): 150 to 1,161 s each on 16 vCPUs (AMD EPYC, Intel Xeon).", "HSE06 single point, 4 runs (162 atoms): 513 to 1,019 s each on 16 vCPUs (AMD EPYC, Intel Xeon)."]}